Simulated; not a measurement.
{"formula": "Ca5Ir3O12", "space_group": "P-62m", "property": "vacancy", "of": {"defect": "Ca vacancy", "site": ["Ca", "3f", 0.285, 0, 0], "charge": 0}, "method": {"name": "r²SCAN supercell, relaxed in a fixed cell", "program": "dft", "known_error": "In 25 pure metals the vacancy's energy was 0.3 eV from the measured one on average and up to 1.1 eV off; no alloy or metallic compound was checked, and of magnetic compounds only two oxides, whose O vacancies were 0.3 and 0.9 eV too high."}, "notes": ["It is in a ferrimagnetic supercell of 60 atoms that repeats every 9.4 Å.", "In the compound the chemical potential of Ca is at most its element's, and wherever it is lower, the vacancy costs less by as much.", "An element's sites are numbered in the order in which the structure lists them.", "The values leave out spin–orbit coupling.", "The remaining notes are on the crystal's structure and ground state.", "Without a U, r²SCAN can turn an insulating oxide or halide with moments into a metal.", "The magnetic orders were compared without spin–orbit coupling, which is strong on Ir, and can change which is lowest.", "r²SCAN can give a metal moments that are too large, or that the real one lacks, and can choose the wrong order."], "caution": "The crystal's structure or ground state is in some doubt; see the notes after the results.", "structure": {"cell": {"a": 9.393, "c": 3.205}, "sites": [["Ca", "2c", "1/3", "2/3", 0], ["Ca", "3f", 0.285, 0, 0], ["Ir", "3g", 0.6683, 0, 0.5], ["O", "3f", 0.538, 0, 0], ["O", "3f", 0.8017, 0, 0], ["O", "6k", 0.2058, 0.4452, 0.5]], "relaxed_in": "r²SCAN", "starting_structure": "a calculated one from the Open Quantum Materials Database"}, "values": {"formation_energy_with_its_atom_put_in_its_element_eV": 6.52, "the_same_with_no_atom_moved_eV": 7.59, "element_as": "fcc Ca (space group Fm-3m)", "change_of_net_moment_muB": 0.2}, "ground_state": {"method": "r²SCAN", "program": "dft", "energy_above_hull_meV_per_atom": 0, "magnetic_order": "ferrimagnetic", "kind_of_order_is_decided_in_this_method": false}, "notes_on_the_results": {"notes": ["Of the sites that DFT relaxed, the cheapest is Ca2.", "Relaxing moves the nearest atoms: 7 O by 0.01 to 0.16 Å outwards.", "A learned potential (PET-OMat) gave DFT its first guesses, and found no other low minimum by pushing the atoms around this vacancy. Also relaxed: another Ca2, at the same energy (its largest move is Ca's 0.19 Å); Ca1, 0.23 eV higher (its largest move is Ca's 0.14 Å).", "The remaining notes are on the crystal's structure and ground state.", "The magnetic order is undecided, since the lowest states are too close to rank with confidence.", "Spin–orbit coupling takes the ground state's density of states at the Fermi level from 0.15 to 0.20 per eV per atom."]}, "run_times": {"this_property": ["The learned potential PET-OMat, relaxations of a supercell with a vacancy (59 atoms, 3 defect positions): 64 s on 16 vCPUs (AMD EPYC).", "r²SCAN relaxation in a fixed cell, 4 runs (3×3×3 k-mesh, spin-polarised, 5 steps): from 9.3 min to 16 min (both of those: 59 atoms) on 16 vCPUs, summing to 48 min.", "r²SCAN single point, 6 runs (spin-polarised): from 84 s (59 atoms, 3×3×3 k-mesh) to 77 min (59 atoms, 6×6×6 k-mesh) on 16 vCPUs, summing to 97 min.", "r²SCAN single point (20 atoms, 81 k-points, spin-polarised): 40 s on 4 vCPUs (AMD EPYC).", "Together these used 39 vCPU-hours.", "Its runs, timed or not, include those on the perfect crystal, but not any shared ones behind its element's energy."]}}